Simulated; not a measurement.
{"title": "The residual resistivity of TaN (rock salt) with O on sites of N, 12.0 for each 100 of all its sites, which is 24% of its N sites", "composition, at.%": {"Ta": 50.0, "N": 38.0, "O": 12.0}, "the perfect crystal": "TaN (rock salt), Fm-3m (225)", "series": ["The residual resistivity of TaN (rock salt) with O on sites of N", "The residual resistivity of TaN (rock salt) with defects, about 12 for each 100 of all the crystal's sites", "The residual resistivity of nitrides with O on sites of N, about 12 for each 100 of all the crystal's sites"], "method": "The Kubo–Greenwood formula, summed by our own script on the levels and velocities of plane-wave PAW DFT in VASP 6.6.1, in r²SCAN, PBEsol and LDA, all on structures that PBEsol relaxed at 520 eV on 2×2×2 k-points. Each method has one self-consistent run on each cell, on 8 other inequivalent k-points, at 400 eV, with a Gaussian smearing of 0.1 eV and the PBE PAW datasets N, O and Ta. The runs have no spin, and no moments were tried. A periodic cell conducts perfectly by itself, so each one's conductivity, as a mean over directions, was summed with an added scattering rate η of 0.1 to 0.5 eV (a Lorentzian's half width), and fitted to 1/(ρ + aη) + cη. The result is the cells' mean ρ, and the extrapolation is our own. The atoms are at rest, so it leaves out phonons, as well as grain boundaries, surfaces, spin–orbit coupling and localisation beyond the cell.", "structures found by": "Three supercells of different shapes each had 104 Ta and 104 N sites. In each, 25 random N atoms were replaced by O. Each cell was shaken and relaxed on the learned potential PET-MAD, and PBEsol then relaxed its atoms and its cell. The disorder is frozen in, and wasn't annealed. We didn't calculate whether the crystal would hold so much, or would hold it in this form, so a real film may instead have other defects, clusters or a second phase.", "our tests": "We compared about 680 of our results with about 3 defects for each 100 sites, in PBEsol, with the dilute limit by another method and program, which they needn't match exactly. In hosts with ample carriers, about 530 defects with no spin gave a median of 0.99 times that limit, with four fifths between 0.78 and 1.22 times, and all between 0.3 and 2.5. Another 70 weak scatterers, whose limit is under 5 µΩ·cm, gave 0.8 to 2.3 times, and 34 that were run with spin 0.2 to 1.9. In semimetals and other hosts with few carriers, 46 gave 0.1 to 3.3 times. That leaves out the cases that we call unresolved and ten whose guests lay in another place, and no larger amount was compared. The functionals share these errors, so their spread is no bound on them.", "lab check": "This method narrowly passed its lab check on crystals. r²SCAN (or PBEsol, for three with moments) was off by a factor of 1.32 on average, where our limit for passing is 1.35, against the measured residual resistivities of 21 crystals with 2 to 26% of vacancies or solutes. It gave 0.6 to 1.3 times the measured value, but 3.5 times for one nitride whose perfect crystal is unstable. It put in the right order all ten pairs that differ only in amount, and whose measured values differ by over 20%. None had interstitials or exchanged atoms, and none was of NiAl, TiN, Ru, Mo, Rh or Ir.", "doubts": ["Some of these results are doubtful; see the notes after them."], "results": {"r²SCAN": {"the residual resistivity, in µΩ·cm": 192, "the same from each cell alone, µΩ·cm": [224, 182, 171], "the same from η of 0.2 to 0.6 eV, µΩ·cm": 195, "the same for the perfect crystal, which should give zero, µΩ·cm": 15.5, "states at the Fermi level, per eV and atom": 0.25, "the perfect crystal's states there": 0.33}, "PBEsol": {"the residual resistivity, in µΩ·cm": 183, "the same from each cell alone, µΩ·cm": [201, 170, 178], "the same from η of 0.2 to 0.6 eV, µΩ·cm": 185, "the same for the perfect crystal, which should give zero, µΩ·cm": 13.6, "states at the Fermi level, per eV and atom": 0.28, "the perfect crystal's states there": 0.34}, "LDA": {"the residual resistivity, in µΩ·cm": 182, "the same from each cell alone, µΩ·cm": [201, 169, 176], "the same from η of 0.2 to 0.6 eV, µΩ·cm": 184, "the same for the perfect crystal, which should give zero, µΩ·cm": 13.5, "states at the Fermi level, per eV and atom": 0.28, "the perfect crystal's states there": 0.34}}, "the methods' range, as % of their mean": 5, "the resistivity over the number of defects for each 100 of all the sites, µΩ·cm": {"r²SCAN": 16, "PBEsol": 15, "LDA": 15}, "each element's rough share of the states at the Fermi level within the atoms' spheres, in r²SCAN, %": {"Ta": 88, "N": 10, "O": 3}, "the relaxed cells, in PBEsol": {"density, g/cm³": 14.7, "the perfect crystal's density, g/cm³": 15.4, "swelling over the perfect crystal with as many sites, % by volume (unsure by 0.5 points or more)": 5.1, "the largest principal strain of any cell against the perfect crystal, at equal volumes, % (unsure by up to 2 points)": 16.9, "rms move of the atoms from their sites, Å": 0.41, "shortest and typical distance from an atom of the first element to the nearest of the second, Å": {"O–O": [2.36, 2.6], "O–N": [2.43, 2.62], "O–Ta": [1.95, 2.12], "N–N": [2.56, 2.81], "N–Ta": [2.0, 2.12], "Ta–Ta": [2.58, 2.84]}}, "the first cell": {"vectors, Å": [[10.677, 6.894, 0.029], [-6.474, 9.274, -6.507], [-4.36, 7.091, 11.065]], "atoms, Å": [["N", -2.22, 5.25, 0.34], ["N", -4.51, 11.87, -4.27], ["N", -2.11, 13.96, -4.32], ["N", -0.1, 5.09, 2.38], ["N", 2.1, 11.45, -2.39], ["N", 4.26, 14.0, -2.2], ["N", -0.1, 7.33, 0.7], ["N", 1.93, 9.37, 0.72], ["N", 4.09, 11.52, 0.21], ["N", -4.39, 7.31, 0.04], ["N", 2.17, 7.16, 2.56], ["N", -2.16, 7.29, 2.44], ["N", -4.39, 14.04, -2.09], ["N", -2.19, 15.9, -2.06], ["N", -2.25, 4.29, 4.42], ["N", -2.31, 11.57, -2.3], ["N", -0.07, 13.68, -2.49], ["N", 2.28, 15.99, -2.29], ["N", -6.75, 11.48, -2.22], ["N", -2.11, 9.47, 0.16], ["N", 4.18, 16.08, 0.04], ["N", -0.08, 9.57, 2.52], ["N", 2.2, 11.67, 2.55], ["N", 4.15, 14.12, 2.23], ["N", -4.27, 9.45, 2.36], ["N", -0.14, 6.49, 4.64], ["N", 4.19, 11.81, 4.58], ["N", -4.29, 7.41, 4.6], ["N", 6.36, 12.03, 6.71], ["N", -2.02, 13.63, 0.07], ["N", 0.04, 15.86, 0.12], ["N", 1.91, 18.1, -0.1], ["N", -6.61, 13.82, 0.05], ["N", -0.04, 13.85, 2.51], ["N", -6.72, 11.55, 2.21], ["N", -2.28, 9.56, 4.56], ["N", -0.27, 11.6, 4.82], ["N", 2.09, 14.17, 4.72], ["N", 4.14, 16.24, 4.43], ["N", -4.38, 11.62, 4.0], ["N", 2.01, 11.79, 6.98], ["N", 4.35, 14.28, 6.7], ["N", -4.34, 9.52, 6.96], ["N", -6.52, 15.91, 2.35], ["N", 1.96, 9.71, 8.73], ["N", 4.2, 11.82, 8.84], ["N", -4.38, 7.39, 8.93], ["N", -4.34, 13.77, 2.31], ["N", -0.23, 19.12, 2.27], ["N", -8.68, 13.85, 2.21], ["N", -2.26, 13.91, 4.44], ["N", -0.11, 16.0, 4.55], ["N", 1.97, 18.55, 4.25], ["N", -6.56, 13.74, 4.31], ["N", -2.28, 11.68, 6.96], ["N", -0.09, 14.26, 6.88], ["N", 1.99, 16.25, 6.92], ["N", -6.61, 11.57, 7.26], ["N", -2.04, 9.37, 9.01], ["N", -0.16, 12.07, 8.99], ["N", 1.95, 14.04, 8.99], ["N", 4.21, 16.28, 8.99], ["N", -0.2, 4.71, -1.98], ["N", 8.52, 6.89, -0.01], ["N", -4.48, 15.89, 4.35], ["N", -2.27, 18.46, 4.42], ["N", -4.46, 13.95, 6.77], ["N", -2.51, 16.1, 6.52], ["N", -0.14, 18.63, 6.67], ["N", -4.37, 6.63, -4.39], ["N", 2.04, 6.89, -2.19], ["N", 4.26, 9.46, -2.14], ["N", -2.27, 6.82, -2.21], ["N", 1.97, 5.03, 0.18], ["N", 4.04, 7.11, 0.17], ["N", -0.22, 11.24, -4.72], ["N", 2.02, 13.46, -4.55], ["N", -6.27, 9.22, -4.32], ["N", -0.2, 9.21, -2.44], ["O", 6.59, 6.39, 2.15], ["O", 8.58, 9.92, 2.1], ["O", -4.26, 8.58, -2.56], ["O", 4.22, 9.77, 2.4], ["O", 6.39, 11.01, 2.37], ["O", 6.3, 9.98, 4.94], ["O", 0.22, 11.89, 0.73], ["O", 2.03, 14.14, 0.7], ["O", -3.7, 11.61, -0.04], ["O", 2.86, 8.85, 4.65], ["O", -3.71, 16.95, 0.31], ["O", 4.18, 9.96, 6.75], ["O", -2.12, 6.33, 6.68], ["O", -2.11, 11.59, 2.12], ["O", 2.07, 16.13, 2.5], ["O", -0.09, 9.99, 6.94], ["O", -1.57, 17.2, 1.48], ["O", -6.47, 17.96, 4.36], ["O", 1.33, 10.75, 10.88], ["O", -0.13, 3.18, 0.3], ["O", -0.13, 20.27, 4.54], ["O", -8.65, 16.94, 4.54], ["O", 6.26, 11.3, -2.53], ["O", 7.06, 10.31, -0.39], ["O", -2.47, 9.76, -4.37], ["Ta", 6.4, 9.1, -1.96], ["Ta", -10.72, 16.38, 4.53], ["Ta", 1.98, 2.7, 0.04], ["Ta", 4.1, 4.94, 0.02], ["Ta", 6.26, 6.98, 0.07], ["Ta", 8.56, 8.92, 0.17], ["Ta", -4.74, 16.1, 6.52], ["Ta", 2.04, 11.22, -4.54], ["Ta", 4.16, 13.74, -4.36], ["Ta", -2.37, 4.56, -1.73], ["Ta", -0.14, 6.97, -2.13], ["Ta", 2.08, 9.2, -2.33], ["Ta", 4.21, 11.69, -2.07], ["Ta", -0.15, 5.28, 0.17], ["Ta", 1.9, 7.28, -0.06], ["Ta", 3.96, 9.29, -0.04], ["Ta", 6.3, 12.1, 0.39], ["Ta", -0.14, 2.11, 2.18], ["Ta", 2.09, 4.76, 2.3], ["Ta", 4.25, 6.75, 2.28], ["Ta", 6.42, 8.97, 2.11], ["Ta", -4.28, 8.72, -4.67], ["Ta", -2.33, 11.85, -4.47], ["Ta", -0.04, 13.54, -4.83], ["Ta", 2.28, 16.07, -4.35], ["Ta", -4.36, 6.57, -2.14], ["Ta", -2.37, 9.44, -2.12], ["Ta", -0.08, 11.49, -2.47], ["Ta", 2.12, 13.71, -2.36], ["Ta", -6.22, 9.4, -2.18], ["Ta", -2.12, 7.32, -0.09], ["Ta", 0.0, 9.18, -0.38], ["Ta", 1.95, 11.29, -0.33], ["Ta", 4.08, 13.75, -0.06], ["Ta", -2.3, 5.18, 2.46], ["Ta", 0.04, 7.41, 2.76], ["Ta", 2.01, 9.51, 2.8], ["Ta", 4.34, 11.91, 2.47], ["Ta", -0.08, 4.4, 4.46], ["Ta", 1.99, 6.98, 4.81], ["Ta", 4.86, 8.65, 4.3], ["Ta", 6.37, 12.03, 4.55], ["Ta", -4.51, 11.73, -2.11], ["Ta", -2.21, 13.77, -2.15], ["Ta", 0.05, 15.92, -2.22], ["Ta", 1.73, 18.28, -2.26], ["Ta", -4.38, 9.57, 0.1], ["Ta", -1.65, 11.53, -0.18], ["Ta", 0.2, 13.68, -0.3], ["Ta", 2.09, 15.97, -0.3], ["Ta", -4.38, 7.24, 2.39], ["Ta", -2.14, 9.36, 2.42], ["Ta", 0.1, 11.7, 2.75], ["Ta", 2.1, 13.77, 2.68], ["Ta", 4.31, 16.32, 2.23], ["Ta", -2.11, 7.42, 4.69], ["Ta", -0.11, 9.5, 4.78], ["Ta", 1.95, 11.87, 4.78], ["Ta", 4.25, 14.02, 4.48], ["Ta", -8.74, 13.48, 0.07], ["Ta", -0.09, 6.91, 6.68], ["Ta", 2.02, 9.53, 6.6], ["Ta", 4.18, 12.05, 6.66], ["Ta", -6.64, 11.52, -0.03], ["Ta", -4.4, 13.78, 0.03], ["Ta", -2.09, 15.77, 0.1], ["Ta", -0.23, 18.04, 0.18], ["Ta", -4.53, 11.62, 1.95], ["Ta", -2.2, 14.0, 2.29], ["Ta", -0.16, 16.0, 2.36], ["Ta", 1.71, 18.4, 2.15], ["Ta", -4.43, 9.64, 4.76], ["Ta", -2.44, 11.73, 4.87], ["Ta", -0.11, 13.84, 4.69], ["Ta", 2.02, 16.37, 4.72], ["Ta", -4.13, 7.31, 6.81], ["Ta", -2.2, 9.41, 6.87], ["Ta", -0.16, 12.11, 6.89], ["Ta", 2.13, 14.04, 6.84], ["Ta", 4.19, 16.45, 6.65], ["Ta", -2.24, 6.94, 8.87], ["Ta", 0.03, 8.82, 8.7], ["Ta", 2.04, 11.82, 9.19], ["Ta", 4.14, 13.99, 8.88], ["Ta", -6.53, 13.72, 2.17], ["Ta", -4.35, 15.9, 2.11], ["Ta", -2.32, 18.96, 2.38], ["Ta", -0.1, 21.23, 2.35], ["Ta", -6.52, 11.57, 4.39], ["Ta", -4.4, 13.69, 4.58], ["Ta", -2.3, 16.14, 4.35], ["Ta", -0.18, 18.18, 4.32], ["Ta", -4.5, 11.74, 6.82], ["Ta", -2.3, 13.95, 6.65], ["Ta", -0.22, 16.37, 6.72], ["Ta", 2.04, 18.43, 6.44], ["Ta", -4.28, 9.56, 9.14], ["Ta", -2.34, 11.67, 9.11], ["Ta", 4.17, 7.19, -2.02], ["Ta", -8.72, 13.87, 4.38], ["Ta", -6.69, 15.92, 4.49], ["Ta", -4.35, 18.07, 4.16], ["Ta", -2.07, 21.23, 4.49], ["Ta", -6.57, 13.62, 6.47]]}, "notes_on_the_results": {"doubts": ["Even with no defects, the shaken crystal's atoms ended 0.14 Å (rms) from the sites that another functional gave, so the host is unstable, or its structure depends on the functional. Its own distortion is in these values and in the perfect crystal's.", "In a test in PBEsol, a small cell of this perfect crystal distorted by itself, so part of the value may come from the host's own distortion. ", "In the relaxation up to 16% of a cell's atoms on sites moved by over 0.6 Å, so the lattice has partly rebuilt itself, and the name says only how it began.", "A cell changed its shape by 17%, which a film's surroundings might not allow."]}, "run_times": ["relaxations with the learned potential PET-MAD, and not DFT, 4 runs (208 atoms): 85 to 230 s each on 4 vCPUs (AMD EPYC, Intel Xeon).", "PBEsol relaxation, in VASP, 13 runs (208 atoms): 1,505 to 6,447 s each on 32 vCPUs (AMD EPYC, Intel Xeon).", "r²SCAN single point with optical matrix elements, in VASP, 6 runs (208 atoms): 1,016 to 1,878 s each on 32 vCPUs (AMD EPYC, Intel Xeon).", "PBEsol single point with optical matrix elements, in VASP, 6 runs (208 atoms): 845 to 1,419 s each on 32 vCPUs (AMD EPYC, Intel Xeon).", "LDA single point with optical matrix elements, in VASP, 6 runs (208 atoms): 778 to 1,922 s each on 32 vCPUs (AMD EPYC, Intel Xeon)."]}